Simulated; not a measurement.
{"formula": "LiF", "space_group": "Fm-3m", "property": "lattice thermal conductivity", "of": {"temperature_K": 300}, "method": {"name": "the phonons' Boltzmann equation with three-phonon, four-phonon and isotope scattering, and wave-like tunnelling between branches, on forces from r²SCAN", "program": "Our DFT code, phono3py 4.13 and FourPhonon 1.3, with our own scripts for the force constants", "known_error": "In our test of r²SCAN near 300 K on 7 crystals with such strongly damped phonons, it was typically a factor of 1.4 from the measured value, and mostly too low."}, "notes": ["The conductivity is a mean over directions, for the perfect lattice as it is at 0 K, whether or not that survives to this temperature.", "The force constants were fitted to the forces in 72 randomly displaced supercells, with Born charges found by perturbation theory in our DFT code with r²SCAN.", "The strongest bonds set the cubic forces' share, which says little of a loosely held atom.", "The carriers' medians are weighted by the heat that each mode carries, and that of the free path needn't be the product of the other two. These medians follow whichever modes still carry the heat, so more scattering can raise them.", "Branches are counted from the lowest at each wavevector.", "The phonons' mesh has 9,261 wavevectors, and a listed mode's share of the heat is that of all its equivalent wavevectors together. The modes nearest Γ also stand for the longer waves that the mesh misses, so their shares, and those of the lowest frequencies, depend on the mesh. The four-phonon rates are sampled at random, so the lifetime and share of a mode that is scattered mostly that way can be far off.", "Tunnelling between branches is in the conductivity, and is left out of the shares of the heat and of the medians.", "Wavevectors q are in the reciprocal axes of the conventional cell.", "The remaining notes are on the crystal's structure and ground state.", "The gap of a halide in r²SCAN is typically 25 to 35% too narrow, by our tests."], "caution": "Some of these results are doubtful; see the notes after them.", "values": {"conductivity_W_per_m_K": 15, "isotopically_pure_conductivity_W_per_m_K": 15, "conductivity_in_100_nm_grains_W_per_m_K": 12, "frequency_below_which_heat_is_carried_in_100_nm_grains_cm-1": {"50%": 202, "90%": 309}, "percent_of_heat_by_the_lowest_three_branches_in_100_nm_grains": 92, "lattice_thermal_diffusivity_mm2_per_s": 3.6, "isochoric_heat_capacity_MJ_per_m3_K": 4.18, "heat_carriers": {"median_free_path_nm": 14, "median_speed_km_per_s": 4.5, "median_lifetime_ps": 3.0, "percent_of_heat_capacity_that_carries_half_the_heat": 2.9}, "frequency_below_which_heat_is_carried_cm-1": {"50%": 179, "90%": 294}, "percent_of_heat_by_frequency_cm-1": {"0 to 50": 8, "50 to 100": 19, "100 to 150": 13, "150 to 200": 19, "200 to 250": 19, "250 to 300": 13, "300 to 350": 5, "over 350": 4}, "percent_of_heat_by_branch": {"1": 17, "2": 49, "3": 27, "4": 2, "5": 3, "6": 2}, "modes_that_carry_the_most_heat": [{"branch": 3, "at": "q = (1/21, 1/21, 1/21)", "equivalent_wavevectors": 8, "frequency_cm-1": 54, "speed_km_per_s": 7.8, "lifetime_ps": 36, "percent_of_heat": 6.2}, {"branch": 2, "at": "q = (2/21, 0, 0)", "equivalent_wavevectors": 6, "frequency_cm-1": 39, "speed_km_per_s": 4.9, "lifetime_ps": 69, "percent_of_heat": 3.3}, {"branch": 1, "at": "q = (2/21, 0, 0)", "equivalent_wavevectors": 6, "frequency_cm-1": 39, "speed_km_per_s": 4.9, "lifetime_ps": 69, "percent_of_heat": 3.3}, {"branch": 2, "at": "q = (2/21, 2/21, 0)", "equivalent_wavevectors": 12, "frequency_cm-1": 56, "speed_km_per_s": 5.0, "lifetime_ps": 34, "percent_of_heat": 2.8}, {"branch": 2, "at": "q = (1/7, 1/21, 1/21)", "equivalent_wavevectors": 24, "frequency_cm-1": 63, "speed_km_per_s": 4.7, "lifetime_ps": 11, "percent_of_heat": 1.4}, {"branch": 2, "at": "q = (4/21, 2/21, 0)", "equivalent_wavevectors": 24, "frequency_cm-1": 88, "speed_km_per_s": 4.8, "lifetime_ps": 11, "percent_of_heat": 1.4}, {"branch": 2, "at": "q = (1/3, 5/21, 1/21)", "equivalent_wavevectors": 48, "frequency_cm-1": 166, "speed_km_per_s": 4.7, "lifetime_ps": 5.6, "percent_of_heat": 1.2}, {"branch": 2, "at": "q = (5/21, 1/7, 1/21)", "equivalent_wavevectors": 48, "frequency_cm-1": 113, "speed_km_per_s": 4.8, "lifetime_ps": 4.5, "percent_of_heat": 1.1}], "heat_capacity_weighted_anharmonic_linewidth_percent_of_frequency": 4.6, "that_linewidth_without_four_phonon_scattering_percent": 2.5, "cubic_forces_at_classical_thermal_displacements_percent_of_harmonic": 18, "four_phonon_percent_of_heat_carrying_phonons_scattering": 22, "tunnelling_percent_of_conductivity": 2}, "measured": ["The measured thermal conductivity of the lattice is 14.09 W/(m K), at 300 K (quoted by Lindsay, Physical Review B, 2016).", "Defects scatter too, so a real sample's value tends to lie below a perfect crystal's.", "Measured: thermal conductivity 0.113 W/(cm K) (single crystal, at 273 or 293 K).", "Measured: thermal conductivity 14.2 W/(m K) (295 K, experimental value quoted from Sirdeshmukh's Alkali Halides handbook)."], "structure": {"cell": {"a": 3.99}, "sites": [["Li", "4a", 0, 0, 0], ["F", "4b", 0.5, 0.5, 0.5]], "relaxed_in": "r²SCAN", "starting_structure": "a measured one from the Crystallography Open Database"}, "ground_state": {"method": "r²SCAN", "program": "our DFT code", "energy_above_hull_meV_per_atom": 0, "magnetic_order": "none"}, "repeats": [{"of": "the phonons' Boltzmann equation", "report": ["Lattice thermal conductivity at 300 K: 16.2 W/(m K), as a mean over directions. phono3py solved the phonons' Boltzmann equation with three-phonon and isotope scattering, and FourPhonon's rates of four-phonon scattering. The force constants were fitted to the forces of VASP's r²SCAN in 72 randomly displaced supercells, with Born charges found by perturbation theory in our DFT code with r²SCAN. VASP repeated the displaced supercells, on our DFT code's structure, and its restoring forces differ by 3.9%. The whole fit was made again, to its forces alone.", "The heat capacity is 4.14 MJ/(m³ K). In displacements as large as classical thermal motion's, the cubic forces are 19% of the harmonic ones. The strongest bonds set that figure, which says little of a loosely held atom. Over all the modes, most of which carry little heat, the phonons' widths are on average 4.4% of their frequencies, and would be 2.7% without four-phonon scattering. Four-phonon collisions make 19% of the scattering of those that carry the heat.", "Half of the heat is carried by phonons below 182 cm⁻¹, and nine tenths below 301, in a spectrum that reaches 665. Half is carried by free paths of over 14 nm, in modes that hold 2.9% of the heat capacity. Half is carried by phonons that are faster than 4.5 km/s, and half by those that live longer than 3.5 ps. These medians follow whichever modes still carry the heat, so more scattering can raise them.", "It would be 33% higher without four-phonon scattering, 1% higher with one isotope of each element, and 2% lower by relaxation times, which treat every collision as resisting the flow. Tunnelling between modes gives 2% of it, or 0.35 W/(m K), which is left out of the shares of the heat above. Our own correction for the longest sound waves, which phono3py's mesh samples poorly, gives 7% of it. In grains of 100 nm, whose walls scatter every phonon, it is 12.2 W/(m K), or 75% as much.", "At 300 K its phonons are strongly damped. Heat then also shifts their frequencies, which is left out, and can change the value by a third or more.", "Any Born charges are our DFT code's, and the same programs solved the Boltzmann equation for both."], "run_times": {"this_calculation": ["phono3py and FourPhonon, phonon Boltzmann transport with three-phonon scattering and randomly sampled four-phonon processes, after a fit of force constants to given forces (2 atoms, 9,261 three-phonon q-points): 82 s on 16 vCPUs (Intel Xeon)."]}}], "notes_on_the_results": {"notes": ["The conductivity would be 40% higher without four-phonon scattering, and 1% lower in the relaxation-time approximation.", "Our own correction for the longest sound waves, which phono3py's mesh samples poorly, gives 7% of the conductivity.", "The grains' walls are taken to scatter every phonon. The conductivity in grains includes 0.35 W/(m K) of tunnelling, which was calculated again with the walls' scattering added to the modes' widths.", "By the fitted force constants, the lowest optical mode at Γ is 319 cm⁻¹, with 73% of its kinetic energy on Li and 27% on F; and the lowest mode of the waves that double the cell, at L, is 221 cm⁻¹, moving the atoms mostly across the wavevector, with 100% of its kinetic energy on F. A mode can be low because its atoms are heavy, so these shares needn't show which atom is held most loosely.", "At 300 K its phonons are strongly damped. Heat then also shifts their frequencies, which is left out, and can change the value by a third or more.", "A separate calculation of its harmonic spectrum, by frozen waves, found no imaginary mode at its own wavevectors.", "The remaining notes are on the crystal's structure and ground state.", "Learned potentials relaxed some other structures of this formula and put them higher, and DFT didn't calculate them, so one may still be lower."]}, "run_times": {"this_property": ["Our DFT code, r²SCAN single point, 76 runs: from 4 s (20 atoms, 18 k-points) to 12 s (30 atoms, 32 k-points) on 4 vCPUs (AMD EPYC), summing to 7.8 min.", "Our DFT code, r²SCAN DFPT permittivity and Born charges with their ground state (2 atoms, 8×8×8 k-mesh, further k-points of its own for the field's response): 8 s on 4 vCPUs (Intel Xeon).", "phono3py and FourPhonon, phonon Boltzmann transport with three-phonon scattering and randomly sampled four-phonon processes, after a fit of force constants to given forces (2 atoms, 9,261 three-phonon q-points): 1.9 min on 16 vCPUs (Intel Xeon)."]}}